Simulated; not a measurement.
{"formula": "MgZr2Mn", "space_group": "P4/mmm", "property": "electric field gradients and quadrupole couplings", "method": {"name": "r²SCAN", "program": "dft", "known_error": "In our tests on 74 crystals, none a known magnet or with a U, 83 quadrupole couplings lay typically 10% from the measured ones, but small ones can be far off, and in four salts with nearly degenerate d orbitals Fe's Mössbauer splittings were mostly 1.6 to 3 times too large."}, "notes": ["The gradients are for atoms at rest. Vzz is the tensor's principal value of largest size. A coupling is the size of eQVzz/h, for the isotope's tabulated quadrupole moment Q (Stone, IAEA, INDC(NDS)-0833, 2021).", "The gradients are those of the magnetic state, whose order, uneven filling of the orbitals or slight distortion can give a site a gradient or an asymmetry that the structure's symmetry forbids. Where it makes a site's atoms differ, the largest is given. An NQR line leaves out the hyperfine field of that order, which would split it.", "The remaining notes are on the crystal's structure and ground state.", "r²SCAN can give a metal moments that are too large, or that the real one lacks, and can choose the wrong order."], "caution": "Some of these results are doubtful; see the notes after them.", "structure": {"cell": {"a": 3.05, "c": 9.006}, "sites": [["Mg", "1a", 0, 0, 0], ["Zr", "2h", 0.5, 0.5, 0.2831], ["Mn", "1b", 0, 0, 0.5]], "relaxed_in": "r²SCAN", "starting_structure": "a calculated one from the Alexandria database"}, "values": {"sites": {"Mg": {"Vzz_1e21_V_per_m2": -1.6, "asymmetry": 0.0, "isotope": "25Mg", "quadrupole_coupling_size_MHz": 7.71, "highest_NQR_line_MHz": 2.31}, "Zr": {"Vzz_1e21_V_per_m2": -2.51, "asymmetry": 0.0, "isotope": "91Zr", "quadrupole_coupling_size_MHz": 10.7, "highest_NQR_line_MHz": 3.2}, "Mn": {"Vzz_1e21_V_per_m2": -2.84, "asymmetry": 0.0, "Vzz_axis": "along c", "isotope": "55Mn", "quadrupole_coupling_size_MHz": 22.6, "highest_NQR_line_MHz": 6.79}}}, "ground_state": {"method": "r²SCAN", "program": "dft", "energy_above_hull_meV_per_atom": 67, "magnetic_order": "ferromagnetic", "kind_of_order_is_decided_in_this_method": false}, "notes_on_the_results": {"notes": ["By Löwdin's projections, Mn's d orbitals hold 5.53 electrons, and dxy + dx²−y² − (dxz + dyz)/2 − dz² is −0.02, with z along the axis of Vzz. These counts move charge from anions to cations, so they compare only between sites with like neighbours, and to about 0.03 electron. A positive imbalance makes Vzz more positive, but uneven p orbitals, which aren't counted, often outweigh it.", "At Mg and Zr, a coarser mesh of k-points may change the gradient by up to a quarter, or by 0.04 × 10²¹ V/m² where it is small.", "The remaining notes are on the crystal's structure and ground state.", "The magnetic order is undecided, since the lowest states are too close to rank with confidence."]}, "run_times": {"this_property": ["r²SCAN single point with electric field gradients, 2 runs (4 atoms, spin-polarised): 31 s (4,704 k-points) and 54 s (12,168 k-points) on 16 vCPUs (AMD EPYC).", "r²SCAN single point (4 atoms, 2,420 k-points, spin-polarised): 61 s on 4 vCPUs (AMD EPYC).", "Together these used 27 vCPU-minutes."]}}